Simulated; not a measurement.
{"formula": "ScCo2CP", "space_group": "Cmcm", "property": "surface energy and work function", "of": {"face": "(1 0 0)", "termination": "ScCo2CP, with ScCo2CP at 1.73 Å beneath it as cut"}, "method": {"name": "r²SCAN on a slab", "program": "dft", "known_error": "In our r²SCAN tests on four faces of Fe and Ni, work functions were 0.25 to 1.0 eV too low, and Fe's mean surface energy matched measurement; other magnets' are untested."}, "notes": ["The slab was started in the crystal's magnetic order, and no other was tried at the face.", "The surface stress is rough: in our test on one face of a metal, it went from 0.8 to 1.9 N/m with the mesh and the thickness.", "The cut breaks 24.0 Sc–Co (2.93 to 2.99 Å), 12.0 Co–P (2.26 Å), 12.0 Sc–C (2.39 Å), 6.0 Co–Co (2.56 Å), 6.0 Sc–P (2.96 Å) and 6.0 Sc–Sc (3.46 Å) bonds per nm², for the two new faces together.", "The slab is bare and stoichiometric. A learned potential (PET-OMat) chose its cut and starting positions, from which r²SCAN relaxed it. A reconstruction may have been missed, and no other thickness was tried.", "The remaining notes are on the crystal's structure and ground state.", "r²SCAN puts the magnetic metals Cr, Fe and Co too low in energy beside many of their compounds, so one that has been made can seem unstable, most of all where that element is among its competing phases."], "caution": "Some of these results are doubtful; see the notes after them.", "values": {"surface_energy_J_per_m2": 2.23, "work_function_eV": 4.39, "tensile_surface_stress_averaged_over_directions_N_per_m": 0.7, "outer_atoms_move_out_from_slab_middle_A": {"C": 0.15, "Co": -0.11, "P": 0.05, "Sc": -0.29}}, "structure": {"cell": {"a": 3.461, "b": 10.409, "c": 6.409}, "sites": [["Sc", "4c", 0, 0.4643, 0.25], ["Co", "8f", 0, 0.1651, 0.053], ["C", "4a", 0, 0, 0], ["P", "4c", 0, 0.7339, 0.25]], "relaxed_in": "r²SCAN", "starting_structure": "a calculated one, made by putting other elements into a structure from the Materials Project or the Crystallography Open Database and relaxing it with the learned potential PET-OMat", "slab": {"atoms": 60, "thickness_A": 10.4, "surface_cell": {"a": 6.41, "b": 10.41, "gamma": 90.0}}}, "ground_state": {"method": "r²SCAN", "program": "dft", "energy_above_hull_meV_per_atom": 50, "magnetic_order": "ferromagnetic", "kind_of_order_is_decided_in_this_method": false}, "notes_on_the_results": {"notes": ["Those differ slightly, which adds to the error of any difference between the runs, and can by itself fail a check.", "The remaining notes are on the crystal's structure and ground state.", "The magnetic order is undecided, since the lowest states are too close to rank with confidence. DFT often gives a metal weak moments that the real one lacks, so this one's may not be real."]}, "run_times": {"this_property": ["The learned potential PET-OMat, first guess at the structure, which DFT may not use (10 atoms): 11 s on 4 vCPUs (AMD EPYC).", "The learned potential PET-OMat, screening and relaxations of candidate slabs, 3 runs (at most 96 atoms): from 34 s (1 face) to 2.3 min (13 faces) on 16 vCPUs (Intel Xeon), summing to 3.9 min.", "r²SCAN relaxation in a fixed cell, 3 runs (spin-polarised, cell with vacuum, 5 steps): from 2.9 min (60 atoms, 24 k-points) to 5.4 min (50 atoms, 28 k-points) on 16 vCPUs (Intel Xeon), summing to 13 min.", "r²SCAN single point, 8 runs (spin-polarised): from 55 s (10 atoms, 1,740 k-points) to 8.9 min (50 atoms, 60 k-points, cell with vacuum) on 16 vCPUs, summing to 30 min.", "r²SCAN relaxation in a fixed cell (20 atoms, 121 k-points, spin-polarised, cell with vacuum, 5 steps): 14 min on 16 vCPUs (Intel Xeon).", "Together these used 16 vCPU-hours.", "These runs were for 4 cuts of its faces together."]}}